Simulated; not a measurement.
{"material": "amorphous SiO₂/largely crystalline HfO₂ with an oxide layer of 50% Sn and 50% Te", "family": "dipole layers between amorphous silica and largely crystalline hafnia", "design": {"dopant": "Sn", "codopant": "Te", "share": 50}, "added_cations_1e14_per_cm2": {"Sn": 3.63, "Te": 3.63}, "method": "Learned potentials made this structure. NEP89 quenched the two films, and PET-MAD relaxed them, and then, with every mass set to 25 u, melted the middle of the stack at 5000 K, held it at 3200 K for 4.5 ps, cooled it to 1400 K in 9 ps and then to 100 K, and relaxed it. r²SCAN at 500 eV (PAW, Γ point, dipole correction) then relaxed it for up to 12 steps, towards 0.12 eV/Å. Atoms tagged 0 stayed where the potentials put them, and those tagged 2 moved as one body. The undoped stacks' and crystalline oxides' values were calculated beforehand in the DFT code, with the same PAW files. A threshold shift is the vacuum step of a blank, which is the same stack with a layer of HfO₂, less this stack's.", "check_against_measurements": "This method missed its check: for six elements, differences between mean shifts were 0.32 V off, where 0.25 was allowed and predicting no change gives 0.44. That supports a large change's direction, and not its size. The other quantities are unchecked. No measured shift was compared for Sn. No measured shift was compared for Te.", "limits": "There is no silicon channel, gate metal or fixed charge, and the layer was put at the interface by hand. The potentials have no explicit long-range electrostatics. PET-MAD's energies favour large dipoles more than r²SCAN's do, so it probably exaggerates differences between layers. The slab's free faces can set its gap. The melt's height is fixed by an assumed volume for each oxide, which the added thickness mostly repeats.", "note": "This is one small glass. Its step scatters from glass to glass by 0.6 to 1.2 V, depending on the layer, so only the mean of many is a prediction. A state's shares are as the DFT code divides it among the atoms, and another division would give other shares.", "zero_of_the_shifts": "The blank only adds HfO₂ to HfO₂, which should shift nothing, yet its vacuum step lies 0.26 ± 0.05 V from that of the stack with no layer, for an unknown cause. So the zero of these shifts is unsure by about that much, and those from the blank were mostly more negative than the measured ones.", "threshold_shift_of_all_cells_V": {"mean": -0.39, "standard_error": 0.078, "cells": 126, "mean_from_the_stack_with_no_layer": -0.134}, "r2SCAN": {"vacuum_step_hafnia_less_silica_eV": -1.865, "slab_gap_eV": 3.647, "highest_filled_state_shares": {"O": 0.84, "Si": 0.0, "Hf": 0.02, "Sn": 0.0, "Te": 0.14}, "lowest_empty_state_shares": {"O": 0.54, "Si": 0.01, "Hf": 0.12, "Sn": 0.27, "Te": 0.07}, "threshold_shift_V": 0.277, "largest_force_left_eV_per_angstrom": 0.163, "dopants": {"Sn": {"effective_coordination_number": 4.92, "oxygen_bond_angstrom": 2.03, "share_of_its_oxygens_on_Si": 0.32, "share_of_its_oxygens_on_Hf": 0.47}, "Te": {"effective_coordination_number": 3.12, "oxygen_bond_angstrom": 1.911, "share_of_its_oxygens_on_Si": 0.23, "share_of_its_oxygens_on_Hf": 0.54}}, "Si_O_Si_bridges": 44, "oxygens_on_one_Si": 8, "O_O_bonds": 0}, "structure_from_the_learned_potentials": {"cell_angstrom": [10.5, 10.5, 30.0], "elements": "O Si O O Si O O O O O O O Si Si O O Si Si O O Si O O O O O O Si Si O Si Si O Si Si Si O Si O O O Si Si O O O O O Si Si O O Si Si O O O O O O Si O O O O Si O O O O Si O O O O Hf O O Hf O O O O O O O Hf O O O O O O Hf O O O O Hf O O O Hf Hf O O Hf Hf O O O O O O O O Hf O Hf O Hf Hf O Hf O Hf O Hf O Hf Hf O Hf O O Hf O Hf Hf O O Hf O Hf Sn Te O O O O O O O Sn O O O O O O Sn Sn O Te O O Te Te", "tags": "111010100010011100000100100111111011000101011111000100100001010010110010122222112211112221212122112212111122211111121222122221212111212122211211111111111111111111111111", "positions_angstrom": [[4.504, 3.773, 10.486], [2.332, 6.386, 11.189], [0.024, 1.34, 10.335], [10.174, 3.996, 5.377], [5.113, 2.593, 11.446], [6.128, 1.006, 5.855], [5.607, 1.482, 10.342], [4.032, 7.667, 8.478], [0.287, 7.834, 7.693], [8.171, 8.088, 8.042], [3.919, 8.819, 13.292], [9.475, 1.37, 5.768], [5.433, 10.312, 6.749], [3.178, 3.936, 9.604], [9.912, 8.654, 10.033], [8.878, 10.335, 11.75], [9.619, 8.668, 8.442], [2.504, 10.096, 7.011], [2.319, 4.42, 5.755], [2.261, 8.677, 6.208], [0.765, 8.012, 6.148], [7.039, 7.001, 10.14], [1.303, 0.606, 6.638], [10.314, 9.224, 5.537], [8.73, 7.754, 12.152], [5.412, 8.695, 6.431], [7.575, 3.194, 5.679], [0.935, 4.389, 12.936], [4.581, 8.071, 11.979], [2.148, 2.673, 9.585], [7.372, 6.968, 11.738], [9.006, 1.231, 10.95], [10.266, 3.995, 9.893], [4.936, 7.294, 7.174], [3.179, 2.59, 13.775], [0.743, 2.779, 10.376], [6.409, 2.52, 7.981], [6.594, 1.3, 9.042], [6.242, 6.45, 7.621], [2.349, 5.194, 10.142], [8.523, 5.543, 8.601], [9.683, 8.94, 11.627], [10.264, 0.127, 6.422], [8.066, 1.194, 9.635], [4.038, 7.36, 17.274], [3.806, 6.656, 11.82], [2.598, 3.332, 16.551], [6.12, 7.841, 12.336], [9.132, 2.937, 6.085], [0.816, 5.0, 6.009], [6.099, 10.469, 8.232], [2.033, 7.74, 10.303], [6.217, 2.586, 6.356], [9.75, 4.507, 8.474], [1.067, 3.18, 11.883], [9.269, 3.171, 7.689], [0.504, 5.069, 7.607], [4.152, 6.164, 6.298], [0.719, 6.55, 5.445], [4.214, 9.028, 10.696], [3.755, 4.588, 6.528], [2.202, 3.916, 13.874], [2.544, 9.824, 8.603], [3.454, 4.271, 8.092], [1.282, 5.899, 12.337], [7.463, 6.754, 8.614], [3.786, 2.1, 12.326], [8.814, 2.451, 11.94], [3.888, 0.28, 6.608], [4.923, 3.544, 6.029], [3.175, 8.598, 9.491], [9.679, 10.195, 7.885], [1.687, 6.142, 16.101], [2.69, 2.464, 22.603], [10.464, 2.456, 22.798], [4.094, 7.706, 23.093], [2.722, 0.708, 24.554], [7.974, 0.708, 24.555], [10.254, 4.376, 19.379], [6.302, 9.475, 18.66], [10.458, 5.953, 22.802], [7.968, 4.207, 24.569], [3.896, 4.191, 20.946], [4.132, 6.187, 14.953], [1.296, 4.151, 20.788], [9.99, 4.41, 13.643], [9.341, 4.203, 23.094], [2.718, 4.205, 24.564], [0.283, 0.701, 24.613], [9.239, 2.406, 19.065], [2.681, 5.95, 22.606], [2.12, 9.134, 14.981], [7.931, 5.951, 22.608], [7.438, 6.063, 20.537], [7.94, 2.467, 22.608], [10.464, 9.451, 22.794], [8.96, 9.569, 18.894], [3.512, 7.643, 20.662], [1.432, 2.456, 24.186], [7.97, 7.704, 24.559], [8.786, 5.934, 19.075], [5.529, 7.711, 24.623], [5.167, 0.805, 19.184], [10.309, 0.586, 19.23], [3.885, 2.402, 19.001], [9.069, 4.173, 20.995], [4.094, 4.207, 23.093], [6.682, 2.459, 24.19], [5.21, 9.455, 22.801], [0.775, 0.726, 17.436], [9.075, 0.66, 20.974], [7.528, 3.871, 15.012], [8.99, 7.765, 20.918], [6.585, 4.217, 20.686], [6.448, 2.474, 18.929], [0.279, 7.704, 24.618], [5.181, 4.099, 19.151], [5.534, 0.707, 24.616], [9.346, 7.702, 23.09], [5.527, 4.207, 24.622], [7.644, 9.498, 20.476], [4.1, 0.709, 23.089], [2.718, 7.704, 24.561], [6.678, 5.956, 24.193], [5.215, 2.46, 22.8], [7.77, 2.467, 20.485], [5.207, 5.959, 22.807], [2.551, 9.63, 20.496], [2.688, 9.454, 22.605], [2.554, 5.751, 20.427], [9.988, 7.705, 19.066], [1.344, 0.861, 20.52], [1.43, 9.451, 24.186], [0.852, 6.254, 19.48], [7.94, 9.454, 22.606], [2.507, 2.522, 20.446], [0.276, 4.203, 24.62], [9.351, 0.703, 23.088], [6.68, 9.456, 24.188], [3.848, 0.762, 20.97], [0.908, 9.081, 19.535], [1.426, 5.951, 24.19], [3.373, 5.22, 18.668], [3.506, 5.187, 16.563], [4.985, 7.9, 19.01], [10.329, 6.037, 15.963], [6.545, 0.697, 20.682], [5.879, 6.07, 19.097], [6.39, 7.888, 20.68], [10.248, 4.598, 17.234], [3.81, 9.668, 18.968], [7.486, 5.499, 12.285], [7.014, 1.117, 15.009], [3.848, 8.066, 15.351], [0.503, 9.027, 12.605], [5.281, 4.138, 17.044], [2.295, 1.278, 14.314], [5.526, 1.016, 17.04], [6.227, 3.039, 12.474], [5.511, 9.171, 15.454], [6.04, 2.8, 15.716], [8.006, 3.804, 13.095], [9.934, 7.519, 17.064], [2.148, 10.022, 13.3], [4.402, 2.986, 14.714], [1.164, 2.936, 18.692], [0.926, 2.548, 16.785], [6.775, 10.244, 16.3]]}, "structure_after_r2SCAN": {"cell_angstrom": [10.5, 10.5, 30.0], "elements": "O Si O O Si O O O O O O O Si Si O O Si Si O O Si O O O O O O Si Si O Si Si O Si Si Si O Si O O O Si Si O O O O O Si Si O O Si Si O O O O O O Si O O O O Si O O O O Si O O O O Hf O O Hf O O O O O O O Hf O O O O O O Hf O O O O Hf O O O Hf Hf O O Hf Hf O O O O O O O O Hf O Hf O Hf Hf O Hf O Hf O Hf O Hf Hf O Hf O O Hf O Hf Hf O O Hf O Hf Sn Te O O O O O O O Sn O O O O O O Sn Sn O Te O O Te Te", "tags": "111010100010011100000100100111111011000101011111000100100001010010110010122222112211112221212122112212111122211111121222122221212111212122211211111111111111111111111111", "positions_angstrom": [[4.493, 3.805, 10.45], [2.289, 6.434, 11.202], [-0.013, 1.376, 10.482], [10.174, 3.996, 5.377], [5.034, 2.606, 11.416], [6.128, 1.006, 5.855], [5.613, 1.502, 10.35], [4.032, 7.667, 8.478], [0.287, 7.834, 7.693], [8.171, 8.088, 8.042], [3.985, 8.932, 13.244], [9.475, 1.37, 5.768], [5.433, 10.312, 6.749], [3.142, 3.974, 9.604], [9.886, 8.684, 10.04], [8.698, 10.352, 11.71], [9.619, 8.668, 8.442], [2.504, 10.096, 7.011], [2.319, 4.42, 5.755], [2.261, 8.677, 6.208], [0.765, 8.012, 6.148], [7.024, 7.021, 10.13], [1.303, 0.606, 6.638], [10.314, 9.224, 5.537], [8.701, 7.766, 12.154], [5.412, 8.695, 6.431], [7.575, 3.194, 5.679], [0.869, 4.506, 12.983], [4.58, 8.087, 11.987], [2.101, 2.718, 9.644], [7.36, 6.959, 11.716], [8.93, 1.279, 10.995], [10.218, 4.006, 9.909], [4.936, 7.294, 7.174], [2.947, 2.555, 13.618], [0.698, 2.824, 10.439], [6.409, 2.52, 7.981], [6.594, 1.3, 9.042], [6.242, 6.45, 7.621], [2.329, 5.236, 10.161], [8.523, 5.543, 8.601], [9.567, 9.001, 11.603], [10.264, 0.127, 6.422], [8.072, 1.278, 9.627], [3.559, 7.638, 17.132], [3.749, 6.695, 11.858], [2.147, 3.501, 16.412], [6.105, 7.774, 12.351], [9.132, 2.937, 6.085], [0.816, 5.0, 6.009], [6.099, 10.469, 8.232], [2.018, 7.793, 10.315], [6.217, 2.586, 6.356], [9.75, 4.507, 8.474], [0.967, 3.291, 11.934], [9.269, 3.171, 7.689], [0.504, 5.069, 7.607], [4.152, 6.164, 6.298], [0.719, 6.55, 5.445], [4.251, 9.014, 10.672], [3.755, 4.588, 6.528], [2.22, 4.03, 13.817], [2.544, 9.824, 8.603], [3.454, 4.271, 8.092], [1.187, 5.992, 12.325], [7.463, 6.754, 8.614], [3.646, 2.127, 12.192], [8.706, 2.468, 12.027], [3.888, 0.28, 6.608], [4.923, 3.544, 6.029], [3.187, 8.606, 9.489], [9.679, 10.195, 7.885], [1.138, 6.196, 15.786], [2.125, 2.741, 22.449], [9.899, 2.732, 22.644], [3.529, 7.982, 22.939], [2.157, 0.984, 24.4], [7.409, 0.984, 24.4], [9.738, 4.654, 19.226], [5.813, 9.682, 18.572], [9.893, 6.229, 22.648], [7.403, 4.483, 24.415], [3.36, 4.469, 20.781], [3.795, 6.379, 14.876], [0.764, 4.434, 20.649], [9.939, 4.469, 13.756], [8.776, 4.479, 22.939], [2.153, 4.481, 24.41], [-0.282, 0.977, 24.459], [8.746, 2.667, 18.931], [2.116, 6.226, 22.452], [2.027, 9.328, 14.778], [7.366, 6.227, 22.454], [6.922, 6.309, 20.38], [7.376, 2.743, 22.454], [9.899, 9.727, 22.64], [8.436, 9.813, 18.736], [2.984, 7.912, 20.53], [0.866, 2.732, 24.031], [7.406, 7.98, 24.404], [8.265, 6.217, 18.903], [4.964, 7.987, 24.469], [4.654, 1.063, 19.026], [9.789, 0.819, 19.095], [3.383, 2.659, 18.861], [8.519, 4.47, 20.83], [3.529, 4.483, 22.939], [6.118, 2.735, 24.036], [4.645, 9.732, 22.647], [0.292, 1.021, 17.337], [8.54, 0.915, 20.819], [7.187, 4.087, 14.985], [8.457, 8.028, 20.761], [6.044, 4.474, 20.524], [5.952, 2.752, 18.755], [-0.286, 7.98, 24.464], [4.664, 4.361, 18.969], [4.969, 0.983, 24.462], [8.781, 7.978, 22.936], [4.962, 4.483, 24.468], [7.115, 9.734, 20.334], [3.535, 0.985, 22.935], [2.154, 7.98, 24.406], [6.113, 6.232, 24.039], [4.65, 2.736, 22.646], [7.249, 2.735, 20.319], [4.642, 6.235, 22.653], [2.028, 9.911, 20.345], [2.123, 9.73, 22.451], [2.03, 6.023, 20.267], [9.48, 7.96, 18.879], [0.821, 1.14, 20.362], [0.865, 9.727, 24.031], [0.335, 6.526, 19.333], [7.375, 9.73, 22.452], [1.978, 2.803, 20.286], [-0.289, 4.479, 24.465], [8.786, 0.979, 22.934], [6.116, 9.732, 24.033], [3.309, 1.036, 20.82], [0.372, 9.354, 19.419], [0.862, 6.227, 24.035], [2.854, 5.495, 18.495], [2.966, 5.436, 16.395], [4.464, 8.149, 18.874], [9.782, 6.217, 15.764], [6.021, 0.962, 20.515], [5.373, 6.328, 18.932], [5.848, 8.119, 20.57], [9.719, 4.839, 17.081], [3.306, 9.925, 18.831], [7.536, 5.469, 12.193], [6.898, 1.363, 15.111], [3.74, 8.298, 15.204], [0.336, 9.203, 12.633], [4.755, 4.337, 16.84], [1.802, 1.364, 13.899], [5.188, 1.169, 16.949], [6.062, 3.075, 12.536], [5.476, 9.251, 15.491], [5.689, 2.957, 15.65], [7.853, 3.815, 13.14], [9.592, 7.72, 16.903], [2.015, 10.102, 13.052], [4.085, 2.449, 14.719], [0.68, 3.26, 18.534], [0.446, 2.816, 16.652], [6.574, 10.473, 16.357]]}, "run_times": ["melt and quench of 2 cells with the learned potential PET-MAD, 64 runs (168 atoms): 2,907 to 5,144 s each on 4 vCPUs (AMD EPYC).", "r²SCAN relaxation, 128 runs (168 atoms): 144 to 926 s each on 16 vCPUs (AMD EPYC, Intel Xeon).", "HSE06 single point, 4 runs (168 atoms): 432 to 620 s each on 16 vCPUs (AMD EPYC)."]}